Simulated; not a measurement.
{"formula": "VIr3Ga2", "space_group": "P4/mmm", "property": "altermagnetism and spin splitting", "method": {"name": "r²SCAN", "program": "dft", "known_error": "Its classing of a given order agreed with a second analysis for all 137 antiferromagnets in our tests, so it is as sure as the calculated order and structure."}, "notes": ["In the calculated order, spins are opposed in half of the V–V pairs at 2.86 Å and in half at 4.05 Å. The real crystal's pattern can be another.", "The values leave out spin–orbit coupling.", "The remaining notes are on the crystal's structure and ground state.", "r²SCAN can give a metal moments that are too large, or that the real one lacks, and can choose the wrong order."], "caution": "The crystal's structure or ground state is in some doubt; see the notes after the results.", "values": {"is_altermagnet": false, "largest_spin_moment_within_a_sphere_μB": 0.82}, "structure": {"cell": {"a": 2.865, "c": 10.108}, "sites": [["V", "1a", 0, 0, 0], ["Ir", "1d", 0.5, 0.5, 0.5], ["Ir", "2h", 0.5, 0.5, 0.1717], ["Ga", "2g", 0, 0, 0.337]], "relaxed_in": "r²SCAN", "starting_structure": "a calculated one from the Alexandria database"}, "ground_state": {"method": "r²SCAN", "program": "dft", "energy_above_hull_meV_per_atom": 46, "magnetic_order": "antiferromagnetic"}, "notes_on_the_results": {"notes": ["It isn't an altermagnet, since a translation takes one spin's atoms to the other's, which makes the two spins' bands the same at every k-point. None of the orders that were searched is one.", "The remaining notes are on the crystal's structure and ground state.", "In its magnetic order, a distortion shifts atoms by up to 0.03 Å, which is averaged out in the structure that is given."]}}